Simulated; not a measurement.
{"formula": "Cu4AuAl", "space_group": "C2/m", "property": "Bader charges", "method": {"name": "r²SCAN, with Bader's analysis of the density", "program": "our DFT code", "known_error": "In our tests on over 100 crystals, our DFT code's and VASP's mean charges of an element differed by 0.01 e in the median, and by about 0.3 e at most, in perchlorates, where our DFT code's match a calculation with all the electrons."}, "notes": ["Sites are numbered by element in the order of the structure's list, and are given only where an element's atoms differ by 0.05 e or more.", "A Bader charge is not an oxidation state: in a salt it's usually smaller, and in an alloy it also counts how the atoms share the space.", "Our own script averages the atoms' charges, and gives any maximum of the density on a bond between two like atoms of a non-metal or metalloid to those atoms.", "Electrons between the atoms, as in an electride, count as an atom's unless the density has a maximum there.", "The values leave out spin–orbit coupling."], "values": {"mean_charges_e": {"Cu": -0.13, "Au": -1.05, "Al": 1.58}, "charges_of_unlike_sites_e": {"Cu1": -0.04, "Cu2": -0.23}, "mean_basin_volumes_Å3": {"Cu": 12.6, "Au": 19.8, "Al": 7.7}}, "structure": {"cell": {"a": 4.595, "b": 7.928, "c": 4.555, "beta": 110.13}, "sites": [["Cu", "4g", 0, 0.3336, 0], ["Cu", "4h", 0, 0.1752, 0.5], ["Au", "2a", 0, 0, 0], ["Al", "2d", 0, 0.5, 0.5]], "relaxed_in": "r²SCAN", "starting_structure": "a calculated one from the Alexandria database"}, "ground_state": {"method": "r²SCAN", "program": "our DFT code", "energy_above_hull_meV_per_atom": 24, "magnetic_order": "none"}, "notes_on_the_results": {"notes": ["The remaining notes are on the crystal's structure and ground state.", "Another structure of this formula, one from Alexandria in space group C2/m too but with its atoms arranged differently, lies 7 meV per atom below the crystal."]}, "run_times": {"this_property": ["Our DFT code, r²SCAN single point with Bader charges (6 atoms, 1,210 k-points): 31 s on 4 vCPUs (AMD EPYC)."]}}